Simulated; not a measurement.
{"material": "amorphous SiO₂/largely crystalline HfO₂ with an oxide layer of 75% Be and 25% Sc", "family": "dipole layers between amorphous silica and largely crystalline hafnia", "design": {"dopant": "Sc", "codopant": "Be", "share": 75}, "added_cations_1e14_per_cm2": {"Be": 5.44, "Sc": 1.81}, "method": "Learned potentials made this structure. NEP89 quenched the two films, and PET-MAD relaxed them, and then, with every mass set to 25 u, melted the middle of the stack at 5000 K, held it at 3200 K for 4.5 ps, cooled it to 1400 K in 9 ps and then to 100 K, and relaxed it. r²SCAN at 500 eV (PAW, Γ point, dipole correction) then relaxed it for up to 12 steps, towards 0.12 eV/Å. Atoms tagged 0 stayed where the potentials put them, and those tagged 2 moved as one body. The undoped stacks' and crystalline oxides' values were calculated beforehand in the DFT code, with the same PAW files. A threshold shift is the vacuum step of a blank, which is the same stack with a layer of HfO₂, less this stack's.", "check_against_measurements": "This method missed its check: for six elements, differences between mean shifts were 0.32 V off, where 0.25 was allowed and predicting no change gives 0.44. That supports a large change's direction, and not its size. The other quantities are unchecked. No measured shift was compared for Be. Measured with Sc alone, in other stacks: −0.05 V for a whole film of its oxide, with fixed charge taken out (Adachi et al., ECS Transactions 11(4), 157, 2007).", "limits": "There is no silicon channel, gate metal or fixed charge, and the layer was put at the interface by hand. The potentials have no explicit long-range electrostatics. PET-MAD's energies favour large dipoles more than r²SCAN's do, so it probably exaggerates differences between layers. The slab's free faces can set its gap. The melt's height is fixed by an assumed volume for each oxide, which the added thickness mostly repeats.", "note": "This is one small glass. Its step scatters from glass to glass by 0.6 to 1.2 V, depending on the layer, so only the mean of many is a prediction. A state's shares are as the DFT code divides it among the atoms, and another division would give other shares.", "zero_of_the_shifts": "The blank only adds HfO₂ to HfO₂, which should shift nothing, yet its vacuum step lies 0.26 ± 0.05 V from that of the stack with no layer, for an unknown cause. So the zero of these shifts is unsure by about that much, and those from the blank were mostly more negative than the measured ones.", "threshold_shift_of_all_cells_V": {"mean": 0.051, "standard_error": 0.065, "cells": 128, "mean_from_the_stack_with_no_layer": 0.316}, "r2SCAN": {"vacuum_step_hafnia_less_silica_eV": -2.547, "slab_gap_eV": 3.109, "highest_filled_state_shares": {"Si": 0.02, "O": 0.94, "Hf": 0.0, "Be": 0.03, "Sc": 0.0}, "lowest_empty_state_shares": {"Si": 0.0, "O": 0.35, "Hf": 0.53, "Be": 0.04, "Sc": 0.07}, "threshold_shift_V": 0.854, "largest_force_left_eV_per_angstrom": 0.083, "dopants": {"Be": {"effective_coordination_number": 2.89, "oxygen_bond_angstrom": 1.531, "share_of_its_oxygens_on_Si": 0.65, "share_of_its_oxygens_on_Hf": 0.41}, "Sc": {"effective_coordination_number": 5.37, "oxygen_bond_angstrom": 2.135, "share_of_its_oxygens_on_Si": 0.64, "share_of_its_oxygens_on_Hf": 0.55}}, "Si_O_Si_bridges": 38, "oxygens_on_one_Si": 20, "O_O_bonds": 0}, "structure_from_the_learned_potentials": {"cell_angstrom": [10.5, 10.5, 28.0], "elements": "Si O O O O O Si O O O O O Si Si O Si O O O Si O O O Si O Si Si Si O O Si Si O Si Si Si O O O Si Si O Si O O Si O O O O O Si O Si O O O O Si O Si O Si O O O O O O O O O O O O O O O Hf Hf O O O O O Hf Hf Hf Hf O O O O O O O Hf O Hf Hf O Hf O Hf Hf O O O O O Hf O O O O O O Hf O O O Hf O O Hf Hf O Hf O O Hf O Hf Hf O Hf O O O O O O Hf Hf O Be O O O O Be Be O Be Sc Sc O O Be O Be", "tags": "11011111001111111000010010000111011000100000100000101010101000101110011111122212122121211121221121222221222111211212211212111112221221221112221111111111111111111", "positions_angstrom": [[9.609, 2.462, 11.495], [3.052, 6.527, 13.08], [5.498, 1.942, 7.828], [5.421, 7.76, 11.934], [0.223, 7.3, 14.641], [3.627, 7.653, 10.027], [2.48, 6.703, 9.466], [2.56, 2.104, 14.796], [8.62, 5.064, 6.728], [3.021, 6.167, 8.034], [3.35, 1.709, 12.417], [9.405, 4.058, 11.224], [4.823, 8.536, 10.594], [0.371, 8.825, 15.186], [6.19, 4.847, 15.705], [0.217, 4.4, 15.496], [8.513, 6.955, 13.102], [2.45, 4.68, 5.825], [6.457, 4.384, 8.057], [3.416, 8.642, 6.289], [3.221, 0.674, 7.468], [8.298, 5.807, 9.241], [1.993, 8.897, 7.085], [6.089, 3.212, 7.006], [10.072, 4.992, 16.869], [8.752, 9.887, 7.35], [2.376, 6.126, 6.519], [6.188, 8.374, 7.84], [5.011, 3.895, 6.002], [3.891, 1.653, 9.932], [5.171, 3.593, 15.429], [4.334, 0.988, 11.35], [9.232, 0.253, 6.051], [9.93, 6.359, 13.53], [2.016, 5.543, 12.206], [0.744, 7.982, 7.612], [3.233, 3.182, 7.821], [9.786, 8.64, 7.523], [1.098, 7.514, 9.147], [7.53, 5.58, 7.844], [8.826, 3.444, 6.629], [0.48, 1.343, 7.668], [0.002, 1.269, 6.108], [3.533, 9.895, 5.259], [2.303, 5.571, 10.612], [3.462, 3.5, 6.221], [7.404, 2.807, 6.158], [4.726, 8.61, 7.222], [8.807, 0.345, 8.669], [3.287, 2.171, 5.314], [5.271, 7.088, 14.329], [3.953, 1.818, 8.37], [10.12, 9.824, 14.166], [2.821, 0.724, 5.862], [4.348, 3.78, 14.055], [9.991, 2.781, 5.702], [5.798, 1.156, 11.847], [9.069, 2.975, 8.171], [8.534, 10.209, 14.245], [6.768, 6.92, 7.422], [9.789, 1.638, 8.728], [0.836, 6.633, 6.681], [3.07, 2.884, 13.471], [7.237, 9.408, 7.176], [4.107, 9.881, 11.118], [10.452, 1.907, 10.17], [2.159, 4.036, 12.766], [3.229, 7.18, 5.608], [1.272, 0.677, 5.347], [10.319, 2.188, 12.911], [1.756, 5.013, 15.515], [5.996, 8.63, 9.462], [0.902, 5.472, 19.035], [9.767, 4.938, 14.296], [9.434, 1.881, 19.099], [10.066, 5.372, 22.692], [2.008, 5.378, 22.731], [7.576, 3.63, 20.923], [2.44, 1.962, 16.725], [0.86, 0.123, 22.312], [8.894, 8.816, 19.071], [10.103, 3.622, 20.735], [2.01, 8.872, 22.731], [8.183, 3.41, 17.267], [4.81, 5.384, 22.673], [10.107, 10.489, 18.621], [3.441, 8.877, 21.197], [10.07, 3.755, 18.606], [2.299, 5.19, 17.593], [3.647, 8.925, 19.002], [4.812, 1.883, 22.675], [0.538, 6.177, 12.37], [10.102, 7.124, 20.735], [4.851, 7.129, 20.715], [8.537, 0.145, 17.337], [8.821, 5.352, 19.085], [8.694, 5.38, 21.219], [3.713, 5.322, 19.04], [8.693, 1.88, 21.219], [0.861, 7.125, 22.314], [7.579, 7.132, 20.924], [6.101, 0.132, 22.307], [4.81, 8.881, 22.671], [2.212, 9.192, 17.446], [0.862, 3.624, 22.314], [2.322, 0.124, 20.913], [4.85, 3.627, 20.719], [4.025, 6.057, 16.558], [3.698, 0.311, 16.976], [1.241, 0.579, 17.539], [6.103, 3.631, 22.306], [0.13, 2.788, 15.536], [6.161, 5.262, 18.539], [7.25, 5.382, 22.736], [6.081, 10.294, 16.74], [2.325, 3.627, 20.917], [10.066, 8.88, 22.691], [7.632, 8.798, 17.306], [6.247, 1.875, 18.416], [2.012, 1.873, 22.731], [6.161, 8.796, 18.751], [6.103, 7.132, 22.304], [3.749, 1.885, 19.061], [8.799, 7.123, 17.199], [5.082, 3.535, 18.71], [7.729, 5.417, 17.264], [1.739, 7.136, 17.259], [3.442, 1.876, 21.199], [7.253, 1.883, 22.741], [7.575, 0.133, 20.925], [5.041, 0.173, 18.639], [7.25, 8.883, 22.737], [3.441, 5.379, 21.199], [4.914, 7.185, 18.331], [2.322, 7.127, 20.912], [8.693, 8.882, 21.218], [0.962, 8.892, 19.048], [1.496, 3.314, 17.869], [1.995, 9.001, 15.24], [4.849, 0.13, 20.718], [10.07, 1.874, 22.688], [10.101, 0.12, 20.732], [10.383, 7.196, 18.56], [7.448, 1.677, 16.656], [7.807, 9.025, 15.14], [7.228, 0.808, 11.963], [8.23, 1.696, 11.396], [6.368, 7.106, 16.806], [7.662, 10.0, 12.882], [4.067, 8.432, 16.556], [5.448, 6.314, 15.715], [9.922, 2.076, 14.332], [4.117, 3.428, 16.8], [8.876, 4.899, 10.203], [6.96, 8.052, 13.407], [2.811, 7.041, 15.235], [5.985, 2.229, 15.442], [10.488, 8.996, 16.751], [4.531, 6.993, 12.985], [8.556, 1.237, 14.827], [4.699, 9.8, 16.279]]}, "structure_after_r2SCAN": {"cell_angstrom": [10.5, 10.5, 28.0], "elements": "Si O O O O O Si O O O O O Si Si O Si O O O Si O O O Si O Si Si Si O O Si Si O Si Si Si O O O Si Si O Si O O Si O O O O O Si O Si O O O O Si O Si O Si O O O O O O O O O O O O O O O Hf Hf O O O O O Hf Hf Hf Hf O O O O O O O Hf O Hf Hf O Hf O Hf Hf O O O O O Hf O O O O O O Hf O O O Hf O O Hf Hf O Hf O O Hf O Hf Hf O Hf O O O O O O Hf Hf O Be O O O O Be Be O Be Sc Sc O O Be O Be", "tags": "11011111001111111000010010000111011000100000100000101010101000101110011111122212122121211121221121222221222111211212211212111112221221221112221111111111111111111", "positions_angstrom": [[9.601, 2.485, 11.475], [3.004, 6.517, 13.019], [5.498, 1.942, 7.828], [5.372, 7.722, 11.858], [0.122, 7.314, 14.535], [3.562, 7.74, 9.988], [2.467, 6.722, 9.442], [2.44, 2.16, 14.759], [8.62, 5.064, 6.728], [3.021, 6.167, 8.034], [3.234, 1.691, 12.386], [9.466, 4.086, 11.204], [4.796, 8.558, 10.555], [0.287, 8.841, 15.05], [6.107, 4.867, 15.571], [0.12, 4.417, 15.375], [8.453, 6.965, 12.965], [2.45, 4.68, 5.825], [6.457, 4.384, 8.057], [3.416, 8.642, 6.289], [3.221, 0.674, 7.468], [8.292, 5.819, 9.242], [1.993, 8.897, 7.085], [6.089, 3.212, 7.006], [9.962, 5.03, 16.737], [8.752, 9.887, 7.35], [2.376, 6.126, 6.519], [6.188, 8.374, 7.84], [5.011, 3.895, 6.002], [3.898, 1.663, 9.932], [5.09, 3.613, 15.299], [4.304, 1.026, 11.363], [9.232, 0.253, 6.051], [9.87, 6.374, 13.398], [1.965, 5.551, 12.135], [0.744, 7.982, 7.612], [3.233, 3.182, 7.821], [9.786, 8.64, 7.523], [1.07, 7.503, 9.145], [7.53, 5.58, 7.844], [8.826, 3.444, 6.629], [0.48, 1.343, 7.668], [0.002, 1.269, 6.108], [3.533, 9.895, 5.259], [2.334, 5.568, 10.566], [3.462, 3.5, 6.221], [7.404, 2.807, 6.158], [4.726, 8.61, 7.222], [8.807, 0.345, 8.669], [3.287, 2.171, 5.314], [5.212, 7.11, 14.243], [3.953, 1.818, 8.37], [10.05, 9.837, 14.017], [2.821, 0.724, 5.862], [4.249, 3.782, 13.94], [9.991, 2.781, 5.702], [5.734, 1.281, 11.934], [9.069, 2.975, 8.171], [8.467, 10.216, 14.101], [6.768, 6.92, 7.422], [9.789, 1.638, 8.728], [0.836, 6.633, 6.681], [2.948, 2.892, 13.406], [7.237, 9.408, 7.176], [4.158, 9.913, 11.139], [10.434, 1.888, 10.175], [2.039, 4.043, 12.701], [3.229, 7.18, 5.608], [1.272, 0.677, 5.347], [10.316, 2.176, 12.88], [1.658, 5.022, 15.413], [5.991, 8.647, 9.454], [0.799, 5.494, 18.91], [9.698, 4.951, 14.155], [9.327, 1.895, 18.956], [9.96, 5.388, 22.541], [1.903, 5.394, 22.58], [7.472, 3.646, 20.772], [2.393, 1.982, 16.683], [0.755, 0.138, 22.161], [8.793, 8.828, 18.925], [9.998, 3.638, 20.584], [1.905, 8.888, 22.58], [8.088, 3.428, 17.136], [4.705, 5.4, 22.522], [10.01, 10.503, 18.471], [3.336, 8.893, 21.046], [9.971, 3.766, 18.454], [2.196, 5.225, 17.47], [3.543, 8.941, 18.872], [4.707, 1.899, 22.524], [0.501, 6.229, 12.259], [9.997, 7.14, 20.584], [4.746, 7.145, 20.564], [8.428, 0.161, 17.216], [8.724, 5.373, 18.941], [8.588, 5.396, 21.068], [3.62, 5.338, 18.906], [8.588, 1.896, 21.068], [0.756, 7.141, 22.163], [7.474, 7.148, 20.773], [5.996, 0.148, 22.156], [4.705, 8.897, 22.52], [2.118, 9.208, 17.32], [0.757, 3.64, 22.163], [2.217, 0.14, 20.762], [4.745, 3.643, 20.568], [3.943, 6.065, 16.438], [3.621, 0.316, 16.835], [1.164, 0.598, 17.445], [5.998, 3.647, 22.155], [-0.018, 2.811, 15.482], [6.08, 5.267, 18.403], [7.145, 5.398, 22.585], [5.99, 10.304, 16.584], [2.22, 3.643, 20.766], [9.961, 8.896, 22.54], [7.542, 8.813, 17.159], [6.152, 1.889, 18.283], [1.907, 1.889, 22.58], [6.064, 8.828, 18.618], [5.998, 7.148, 22.153], [3.638, 1.908, 18.89], [8.712, 7.145, 17.05], [5.013, 3.564, 18.569], [7.649, 5.438, 17.114], [1.645, 7.162, 17.127], [3.337, 1.892, 21.048], [7.148, 1.899, 22.59], [7.47, 0.149, 20.774], [4.962, 0.187, 18.488], [7.145, 8.899, 22.586], [3.336, 5.395, 21.048], [4.821, 7.211, 18.192], [2.217, 7.143, 20.761], [8.588, 8.898, 21.067], [0.857, 8.903, 18.914], [1.399, 3.347, 17.762], [1.911, 9.011, 15.125], [4.744, 0.146, 20.567], [9.965, 1.89, 22.537], [9.996, 0.136, 20.581], [10.287, 7.207, 18.417], [7.364, 1.696, 16.514], [7.743, 9.037, 15.001], [7.163, 0.891, 11.926], [8.182, 1.786, 11.401], [6.277, 7.122, 16.687], [7.589, 10.018, 12.746], [3.987, 8.447, 16.435], [5.366, 6.327, 15.608], [9.846, 2.072, 14.273], [4.057, 3.456, 16.675], [8.911, 4.912, 10.176], [6.898, 8.055, 13.279], [2.756, 7.074, 15.121], [5.899, 2.245, 15.32], [10.384, 9.041, 16.608], [4.481, 6.98, 12.907], [8.473, 1.233, 14.707], [4.609, 9.812, 16.13]]}, "run_times": ["melt and quench of 2 cells with the learned potential PET-MAD, 64 runs (161 atoms): 1,920 to 4,810 s each on 4 vCPUs (AMD EPYC, Intel Xeon).", "r²SCAN relaxation, 128 runs (161 atoms): 111 to 1,269 s each on 16 vCPUs (AMD EPYC, Intel Xeon).", "HSE06 single point, 4 runs (161 atoms): 605 to 812 s each on 16 vCPUs (AMD EPYC, Intel Xeon)."]}